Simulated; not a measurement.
{"formula": "BeHI", "space_group": "Cmc2_1", "property": "refractive index and optical absorption", "method": {"name": "r²SCAN+rVV10 by independent particles, moved to HSE06's gap, without excitons, local fields, phonons or spin–orbit coupling", "program": "dft", "known_error": "In our tests on 54 crystals with direct gaps over 1.2 eV, it missed the refractive index measured below the gap by 3% on average, while Abbe numbers were about a quarter too high, and absorption near the edge was often only half the measured."}, "notes": ["Local fields would lower the index and the absorption most for light polarised perpendicular to its layers. In our tests on four layered semiconductors, that index less the one within the layers was 0.2 to 0.6 too high, so a large birefringence may be half the real one, and a small one many times too small or of the wrong sign. If p, d or f levels of I form a band edge, spin–orbit coupling mixes them, which can brighten a weak or forbidden transition, though not one that parity forbids, and can shrink the spread between polarisations.", "The onsets rest on HSE06's gap, which is too narrow in such halides, and leave out excitons, which lower a real edge and so take back part of that error. In our tests on five, that gap lay from 1.5 eV under the measured edge of absorption to 0.3 above it.", "Coordinates of k are in the reciprocal axes of the conventional cell.", "The remaining notes are on the crystal's structure and ground state.", "The gap in r²SCAN+rVV10 is typically 20 to 30% too narrow, by our tests."], "caution": "Some of these results are doubtful; see the notes after them.", "structure": {"cell": {"a": 3.854, "b": 14.629, "c": 4.241}, "sites": [["Be", "4a", 0, 0.0489, 0], ["H", "4a", 0, 0.0352, 0.3334], ["I", "4a", 0, 0.3576, 0.3825]], "relaxed_in": "r²SCAN+rVV10", "starting_structure": "a guess, made by putting other elements into another crystal's structure, and relaxing or resizing it with learned potentials"}, "values": {"refractive_index_at_long_wavelengths": 1.99, "electronic_permittivity": 3.95, "refractive_index_at_589_nm": 2.04, "refractive_index_at_589_nm_by_polarisation": {"along a": 2.19, "along b": 2.01, "along c": 1.91}, "birefringence_at_long_wavelengths": 0.251, "birefringence_at_589_nm": 0.278, "abbe_number": 27, "onset_of_direct_absorption_at_1_per_μm_eV": 5.22, "onset_above_band_gap_eV": 0.39, "onset_of_direct_absorption_at_10_per_μm_eV": 5.71, "direct_absorption_at_589_nm_per_μm": 0, "efficiency_of_an_ideal_solar_cell_0.5_μm_thick_by_direct_absorption_percent": 0.0}, "ground_state": {"method": "r²SCAN+rVV10", "program": "dft", "energy_above_hull_meV_per_atom": 0, "magnetic_order": "none"}, "notes_on_the_results": {"notes": ["Every transition is moved up by 0.51 eV, which makes the least direct gap 5.13 eV, as in HSE06. The band gap in HSE06 is 4.83 eV, and without phonons nothing is absorbed between the two.", "The transition across r²SCAN+rVV10's least direct gap, at a point near k = (0, 0.89, 0.08), is weak: its Kane energy 2|p|²/m is 0.47 eV, as a mean over polarisations (0.00 along a, 0.13 along b and 1.3 along c). The first transition at that point whose mean Kane energy is 1 eV or more lies 0.17 eV higher.", "Some polarisation reaches 1 per μm at 5.14 eV, and at 5.47 eV all of them do, a spread of 0.33 eV. By axis, it is first reached at 5.47 eV along a, 5.25 eV along b and 5.14 eV along c.", "Up to 12 eV, the mean ε₂, smoothed by 0.1 eV, has peaks of 9.4 at 7.0 eV and 8.0 at 8.5 eV.", "Spin–orbit coupling, which is left out, narrows the least direct gap by 0.26 eV, and may move the onsets by as much."]}, "run_times": {"this_property": ["HSE06 single point with band energies (6 atoms, 60 k-points, bands at 7 k-points): 15 s on 16 vCPUs (AMD EPYC).", "r²SCAN+rVV10 single point with independent-particle optics (6 atoms, 189 k-points, 44 bands, k·p interpolation between the k-points): 21 s on 4 vCPUs (AMD EPYC).", "r²SCAN+rVV10 single point with independent-particle optics (6 atoms, 189 k-points, 1 k-point for the optics, 15 empty bands): 14 s on 4 vCPUs (AMD EPYC).", "Together these used 6.3 vCPU-minutes."]}}